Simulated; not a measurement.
{"material": "Si₀.₃₄₃₇₅Ge₀.₆₅₆₂₅/Si₀.₇₅Ge₀.₂₅ on Si₀.₇₅Ge₀.₂₅(001)", "family": "junctions of silicon, germanium and tin", "design": {"substrate": "Si0.75Ge0.25", "face": "001", "first": "Si0.34375Ge0.65625", "second": "Si0.75Ge0.25"}, "junction": "Si₀.₃₄₃₇₅Ge₀.₆₅₆₂₅/Si₀.₇₅Ge₀.₂₅ on Si₀.₇₅Ge₀.₂₅(001)", "substrate": "Si0.75Ge0.25", "face": "001", "method": "VASP. Each layer is strained to the substrate's lattice and relaxed in r²SCAN+rVV10. Its band edges are HSE06's, plus the shift that spin–orbit coupling gives the valence edge in r²SCAN. A superlattice of the two, relaxed in r²SCAN, lines them up. An alloy's conduction edge is the centre of its lowest unfolded valley. Its valence edge comes from the centre of its cell's three top levels, split again by the standard three-band formula, with its parents' calculated splitting under this strain and the cell's own strength of spin–orbit coupling.", "check_against_measurements": {"summary": "Against 19 measured junctions on (001), the barrier for holes missed by 0.10 eV on average, which passed narrowly. Most were measured by only one laboratory each, 17 have pure silicon as one side, and only three differ in tin, by up to 10%. The four barriers for electrons all join silicon to alloys with at most 35% germanium, so those in germanium-rich or tin alloys are unchecked, as are junctions of germanium with its tin alloys, the (110) face and the gaps.", "properties": {"barrier for holes": {"bar": "met", "least_change_taken_as_resolved": "0.2 eV"}, "barrier for electrons": {"bar": "missed, with only four measured junctions against the six needed, though those were 0.05 eV off on average", "least_change_taken_as_resolved": "0.2 eV"}}}, "limits": "The atoms are at rest and the interfaces abrupt. Each layer is taken as coherent and uniform, whether or not it could be grown so. This method's gaps are mostly too small, by up to about 0.3 eV in cubic III–V compounds, 0.5 in cubic II–VI ones and 0.9 in ZnO, so it can close a narrow gap that is really open. Against the centre of the top levels in cells of 256 atoms, in r²SCAN without spin–orbit coupling, an alloy's valence edge was mostly within 0.04 eV, but up to 0.12 too low in alloys of very unlike anions, whose highest, partly localised level lay up to 0.18 above it. The small cell also mixes the valleys, so the conduction edge can lie 0.3 eV above the cell's lowest level, and is then uncertain by about 0.1.", "definition": "A barrier is the step in energy that a carrier meets in passing from the first layer into the second, as the mean of the superlattice's two interfaces. For electrons it is the second layer's conduction edge less the first's, and for holes the first layer's valence edge less the second's.", "barriers_eV": {"HSE06": {"electrons": -0.191, "holes": 0.39}, "HSE06 with spin–orbit coupling": {"electrons": -0.191, "holes": 0.422}}, "alignment_as_calculated": "of type II, with electrons in the second layer and holes in the first, whose edges lie 0.60 eV apart, though its smaller barrier is near enough to zero for the method's error to change the type", "first_layer": {"material": "Si0.34375Ge0.65625", "cell": "one special quasirandom structure of 32 atoms", "unstrained_a_by_Vegards_law_A": 5.575, "mean_strain_in_plane_percent": -1.6, "strain_along_growth_axis_percent": 0.97, "mean_tensile_stress_in_plane_GPa": -2.5, "mean_bond_lengths_A": {"Ge–Ge": 2.422, "Si–Ge": 2.385, "Si–Si": 2.348}, "band_gap_eV": {"HSE06": 0.861, "HSE06 with spin–orbit coupling": 0.789}, "HSE06_valleys_above_conduction_edge_eV": {"Δ": [0.0, 0.0, 0.21], "X": [0.15, 0.12, 0.32], "L": [0.39, 0.37, 0.35, 0.37], "Γ": [1.27]}, "splitting_of_top_two_valence_bands_from_its_parents_under_this_strain_eV": 0.095, "small_cells_own_highest_level_above_the_valence_edge_eV": -0.001, "structure_before_relaxing": {"cell_A": [[7.758, 0.0, 0.0], [0.0, 7.758, 0.0], [0.0, 0.0, 11.32]], "symbols": ["Ge", "Ge", "Ge", "Si", "Si", "Ge", "Ge", "Ge", "Ge", "Ge", "Si", "Ge", "Si", "Si", "Si", "Ge", "Ge", "Ge", "Ge", "Ge", "Si", "Si", "Ge", "Ge", "Ge", "Si", "Si", "Ge", "Ge", "Ge", "Si", "Ge"], "positions_A": [[0.0, 0.0, 0.708], [1.94, 0.0, 2.122], [1.94, 1.94, 3.537], [0.0, 1.94, 4.952], [0.0, 0.0, 6.367], [1.94, 0.0, 7.782], [1.94, 1.94, 9.197], [0.0, 1.94, 10.612], [0.0, 3.879, 0.708], [1.94, 3.879, 2.122], [1.94, 5.819, 3.537], [0.0, 5.819, 4.952], [0.0, 3.879, 6.367], [1.94, 3.879, 7.782], [1.94, 5.819, 9.197], [0.0, 5.819, 10.612], [3.879, 0.0, 0.708], [5.819, 0.0, 2.122], [5.819, 1.94, 3.537], [3.879, 1.94, 4.952], [3.879, 0.0, 6.367], [5.819, 0.0, 7.782], [5.819, 1.94, 9.197], [3.879, 1.94, 10.612], [3.879, 3.879, 0.708], [5.819, 3.879, 2.122], [5.819, 5.819, 3.537], [3.879, 5.819, 4.952], [3.879, 3.879, 6.367], [5.819, 3.879, 7.782], [5.819, 5.819, 9.197], [3.879, 5.819, 10.612]]}, "structure_after_relaxing": {"cell_A": [[7.758, 0.0, 0.0], [0.0, 7.758, 0.0], [0.0, 0.0, 11.258]], "symbols": ["Ge", "Ge", "Ge", "Si", "Si", "Ge", "Ge", "Ge", "Ge", "Ge", "Si", "Ge", "Si", "Si", "Si", "Ge", "Ge", "Ge", "Ge", "Ge", "Si", "Si", "Ge", "Ge", "Ge", "Si", "Si", "Ge", "Ge", "Ge", "Si", "Ge"], "positions_A": [[0.004, -0.016, 0.698], [1.932, -0.027, 2.139], [1.91, 1.932, 3.564], [-0.005, 1.942, 4.985], [-0.027, 0.008, 6.326], [1.936, -0.027, 7.706], [1.935, 1.966, 9.114], [-0.004, 1.94, 10.556], [-0.03, 3.897, 0.719], [1.937, 3.905, 2.143], [1.936, 5.825, 3.542], [-0.003, 5.815, 4.929], [0.023, 3.87, 6.332], [1.91, 3.906, 7.728], [1.931, 5.796, 9.109], [-0.004, 5.819, 10.499], [3.875, -0.012, 0.702], [5.826, -0.026, 2.138], [5.849, 1.968, 3.541], [3.885, 1.917, 4.965], [3.907, -0.017, 6.346], [5.823, -0.028, 7.707], [5.822, 1.908, 9.109], [3.882, 1.945, 10.55], [3.91, 3.893, 0.725], [5.823, 3.906, 2.142], [5.824, 5.794, 3.52], [3.884, 5.841, 4.907], [3.854, 3.895, 6.354], [5.849, 3.905, 7.73], [5.826, 5.845, 9.105], [3.882, 5.815, 10.492]]}}, "second_layer": {"material": "Si0.75Ge0.25", "cell": "one special quasirandom structure of 32 atoms", "unstrained_a_by_Vegards_law_A": 5.486, "mean_strain_in_plane_percent": 0.0, "strain_along_growth_axis_percent": -0.18, "mean_tensile_stress_in_plane_GPa": 0.2, "mean_bond_lengths_A": {"Ge–Ge": 2.429, "Si–Ge": 2.39, "Si–Si": 2.358}, "band_gap_eV": {"HSE06": 1.059, "HSE06 with spin–orbit coupling": 1.02}, "HSE06_valleys_above_conduction_edge_eV": {"Δ": [0.03, 0.04, 0.0], "X": [0.12, 0.16, 0.09], "L": [0.78, 0.79, 0.78, 0.79], "Γ": [2.09]}, "splitting_of_top_two_valence_bands_from_its_parents_under_this_strain_eV": 0.0, "small_cells_own_highest_level_above_the_valence_edge_eV": 0.005, "structure_before_relaxing": {"cell_A": [[7.758, 0.0, 0.0], [0.0, 7.758, 0.0], [0.0, 0.0, 10.972]], "symbols": ["Si", "Si", "Si", "Ge", "Ge", "Si", "Si", "Si", "Si", "Si", "Si", "Si", "Ge", "Si", "Ge", "Si", "Si", "Si", "Si", "Si", "Ge", "Si", "Si", "Si", "Si", "Ge", "Ge", "Si", "Si", "Ge", "Si", "Si"], "positions_A": [[0.0, 0.0, 0.686], [1.94, 0.0, 2.057], [1.94, 1.94, 3.429], [0.0, 1.94, 4.8], [0.0, 0.0, 6.172], [1.94, 0.0, 7.543], [1.94, 1.94, 8.915], [0.0, 1.94, 10.286], [0.0, 3.879, 0.686], [1.94, 3.879, 2.057], [1.94, 5.819, 3.429], [0.0, 5.819, 4.8], [0.0, 3.879, 6.172], [1.94, 3.879, 7.543], [1.94, 5.819, 8.915], [0.0, 5.819, 10.286], [3.879, 0.0, 0.686], [5.819, 0.0, 2.057], [5.819, 1.94, 3.429], [3.879, 1.94, 4.8], [3.879, 0.0, 6.172], [5.819, 0.0, 7.543], [5.819, 1.94, 8.915], [3.879, 1.94, 10.286], [3.879, 3.879, 0.686], [5.819, 3.879, 2.057], [5.819, 5.819, 3.429], [3.879, 5.819, 4.8], [3.879, 3.879, 6.172], [5.819, 3.879, 7.543], [5.819, 5.819, 8.915], [3.879, 5.819, 10.286]]}, "structure_after_relaxing": {"cell_A": [[7.758, 0.0, 0.0], [0.0, 7.758, 0.0], [0.0, 0.0, 10.953]], "symbols": ["Si", "Si", "Si", "Ge", "Ge", "Si", "Si", "Si", "Si", "Si", "Si", "Si", "Ge", "Si", "Ge", "Si", "Si", "Si", "Si", "Si", "Ge", "Si", "Si", "Si", "Si", "Ge", "Ge", "Si", "Si", "Ge", "Si", "Si"], "positions_A": [[0.004, 0.008, 0.691], [1.947, -0.003, 2.044], [1.967, 1.939, 3.381], [0.002, 1.931, 4.744], [0.004, -0.018, 6.189], [1.944, 0.024, 7.559], [1.944, 1.939, 8.907], [0.011, 1.937, 10.267], [0.024, 3.873, 0.664], [1.943, 3.882, 2.037], [1.944, 5.82, 3.403], [0.031, 5.826, 4.774], [0.025, 3.896, 6.16], [1.967, 3.855, 7.538], [1.947, 5.819, 8.914], [-0.016, 5.822, 10.293], [3.875, 0.003, 0.685], [5.811, 0.023, 2.03], [5.79, 1.919, 3.407], [3.874, 1.955, 4.767], [3.875, 0.006, 6.167], [5.814, -0.003, 7.576], [5.816, 1.92, 8.933], [3.87, 1.933, 10.272], [3.856, 3.877, 0.659], [5.816, 3.854, 2.023], [5.815, 5.84, 3.431], [3.848, 5.802, 4.793], [3.855, 3.872, 6.14], [5.789, 3.883, 7.554], [5.812, 5.839, 8.94], [3.896, 5.826, 10.298]]}}, "superlattice_before_relaxing": {"cell_A": [[7.758, 0.0, 0.0], [0.0, 7.758, 0.0], [0.0, 0.0, 33.315]], "symbols": ["Ge", "Ge", "Ge", "Si", "Si", "Ge", "Ge", "Ge", "Ge", "Ge", "Si", "Ge", "Si", "Si", "Si", "Ge", "Ge", "Ge", "Ge", "Ge", "Si", "Si", "Ge", "Ge", "Ge", "Si", "Si", "Ge", "Ge", "Ge", "Si", "Ge", "Ge", "Ge", "Ge", "Si", "Ge", "Ge", "Si", "Ge", "Ge", "Ge", "Ge", "Ge", "Ge", "Si", "Si", "Ge", "Si", "Si", "Si", "Ge", "Ge", "Si", "Si", "Si", "Si", "Si", "Si", "Si", "Ge", "Si", "Ge", "Si", "Si", "Si", "Si", "Si", "Ge", "Si", "Si", "Si", "Si", "Ge", "Ge", "Si", "Si", "Ge", "Si", "Si", "Si", "Si", "Si", "Ge", "Si", "Si", "Si", "Si", "Si", "Si", "Si", "Si", "Si", "Ge", "Ge", "Si"], "positions_A": [[0.004, 7.743, 0.698], [1.932, 7.731, 2.139], [1.91, 1.932, 3.564], [7.754, 1.942, 4.985], [7.731, 0.008, 6.326], [1.936, 7.731, 7.706], [1.935, 1.966, 9.114], [7.754, 1.94, 10.556], [7.728, 3.897, 0.719], [1.937, 3.905, 2.143], [1.936, 5.825, 3.542], [7.755, 5.815, 4.929], [0.023, 3.87, 6.332], [1.91, 3.906, 7.728], [1.931, 5.796, 9.109], [7.755, 5.819, 10.499], [3.875, 7.747, 0.702], [5.826, 7.732, 2.138], [5.849, 1.968, 3.541], [3.885, 1.917, 4.965], [3.907, 7.741, 6.346], [5.823, 7.73, 7.707], [5.822, 1.908, 9.109], [3.882, 1.945, 10.55], [3.91, 3.893, 0.725], [5.823, 3.906, 2.142], [5.824, 5.794, 3.52], [3.884, 5.841, 4.907], [3.854, 3.895, 6.354], [5.849, 3.905, 7.73], [5.826, 5.845, 9.105], [3.882, 5.815, 10.492], [0.004, 7.743, 11.956], [1.932, 7.731, 13.397], [1.91, 1.932, 14.822], [7.754, 1.942, 16.242], [7.728, 3.897, 11.977], [1.937, 3.905, 13.401], [1.936, 5.825, 14.799], [7.755, 5.815, 16.187], [3.875, 7.747, 11.96], [5.826, 7.732, 13.395], [5.849, 1.968, 14.799], [3.885, 1.917, 16.223], [3.91, 3.893, 11.983], [5.823, 3.906, 13.4], [5.824, 5.794, 14.778], [3.884, 5.841, 16.165], [0.004, 0.008, 17.577], [1.947, 7.756, 18.93], [1.967, 1.939, 20.268], [0.002, 1.931, 21.631], [0.004, 7.74, 23.076], [1.944, 0.024, 24.446], [1.944, 1.939, 25.794], [0.011, 1.937, 27.154], [0.024, 3.873, 17.551], [1.943, 3.882, 18.923], [1.944, 5.82, 20.29], [0.031, 5.826, 21.661], [0.025, 3.896, 23.047], [1.967, 3.855, 24.424], [1.947, 5.819, 25.8], [7.742, 5.822, 27.18], [3.875, 0.003, 17.572], [5.811, 0.023, 18.917], [5.79, 1.919, 20.293], [3.874, 1.955, 21.653], [3.875, 0.006, 23.054], [5.814, 7.755, 24.462], [5.816, 1.92, 25.82], [3.87, 1.933, 27.159], [3.856, 3.877, 17.546], [5.816, 3.854, 18.909], [5.815, 5.84, 20.317], [3.848, 5.802, 21.68], [3.855, 3.872, 23.026], [5.789, 3.883, 24.441], [5.812, 5.839, 25.827], [3.896, 5.826, 27.185], [0.004, 0.008, 28.53], [1.947, 7.756, 29.883], [1.967, 1.939, 31.22], [0.002, 1.931, 32.583], [0.024, 3.873, 28.503], [1.943, 3.882, 29.876], [1.944, 5.82, 31.242], [0.031, 5.826, 32.613], [3.875, 0.003, 28.524], [5.811, 0.023, 29.869], [5.79, 1.919, 31.246], [3.874, 1.955, 32.606], [3.856, 3.877, 28.498], [5.816, 3.854, 29.862], [5.815, 5.84, 31.27], [3.848, 5.802, 32.632]]}, "superlattice_after_relaxing": {"cell_A": [[7.758, 0.0, 0.0], [0.0, 7.758, 0.0], [0.0, 0.0, 33.315]], "symbols": ["Ge", "Ge", "Ge", "Si", "Si", "Ge", "Ge", "Ge", "Ge", "Ge", "Si", "Ge", "Si", "Si", "Si", "Ge", "Ge", "Ge", "Ge", "Ge", "Si", "Si", "Ge", "Ge", "Ge", "Si", "Si", "Ge", "Ge", "Ge", "Si", "Ge", "Ge", "Ge", "Ge", "Si", "Ge", "Ge", "Si", "Ge", "Ge", "Ge", "Ge", "Ge", "Ge", "Si", "Si", "Ge", "Si", "Si", "Si", "Ge", "Ge", "Si", "Si", "Si", "Si", "Si", "Si", "Si", "Ge", "Si", "Ge", "Si", "Si", "Si", "Si", "Si", "Ge", "Si", "Si", "Si", "Si", "Ge", "Ge", "Si", "Si", "Ge", "Si", "Si", "Si", "Si", "Si", "Ge", "Si", "Si", "Si", "Si", "Si", "Si", "Si", "Si", "Si", "Ge", "Ge", "Si"], "positions_A": [[0.009, 7.731, 0.687], [1.935, 7.739, 2.137], [1.909, 1.931, 3.57], [7.751, 1.943, 4.982], [7.73, 0.007, 6.317], [1.935, 7.731, 7.696], [1.935, 1.967, 9.105], [7.754, 1.94, 10.55], [7.739, 3.908, 0.714], [1.939, 3.897, 2.146], [1.938, 5.825, 3.532], [7.754, 5.814, 4.918], [0.022, 3.872, 6.324], [1.909, 3.907, 7.719], [1.93, 5.795, 9.1], [7.754, 5.82, 10.489], [3.871, 7.76, 0.685], [5.824, 7.735, 2.125], [5.851, 1.968, 3.533], [3.887, 1.916, 4.961], [3.909, 7.74, 6.34], [5.824, 7.729, 7.698], [5.822, 1.907, 9.099], [3.883, 1.946, 10.543], [3.9, 3.878, 0.704], [5.82, 3.902, 2.125], [5.822, 5.793, 3.505], [3.885, 5.841, 4.899], [3.855, 3.896, 6.348], [5.85, 3.906, 7.722], [5.826, 5.847, 9.095], [3.883, 5.815, 10.481], [0.003, 7.741, 11.952], [1.935, 7.728, 13.391], [1.911, 1.937, 14.802], [7.762, 1.939, 16.222], [7.726, 3.899, 11.971], [1.935, 3.909, 13.389], [1.937, 5.821, 14.795], [7.757, 5.819, 16.188], [3.875, 7.744, 11.952], [5.823, 7.731, 13.392], [5.846, 1.966, 14.795], [3.875, 1.939, 16.218], [3.912, 3.896, 11.976], [5.823, 3.909, 13.4], [5.821, 5.797, 14.781], [3.88, 5.819, 16.175], [-0.003, 0.019, 17.587], [1.945, 7.753, 18.934], [1.969, 1.936, 20.274], [0.002, 1.929, 21.635], [0.004, 7.741, 23.087], [1.945, 0.025, 24.454], [1.945, 1.939, 25.801], [0.012, 1.937, 27.158], [0.028, 3.86, 17.568], [1.941, 3.885, 18.943], [1.941, 5.822, 20.302], [0.032, 5.827, 21.674], [0.026, 3.895, 23.055], [1.969, 3.854, 24.432], [1.948, 5.819, 25.807], [7.743, 5.823, 27.186], [3.881, -0.011, 17.59], [5.812, 0.015, 18.931], [5.788, 1.918, 20.297], [3.874, 1.954, 21.66], [3.876, 0.006, 23.062], [5.814, 7.756, 24.472], [5.816, 1.919, 25.829], [3.869, 1.932, 27.164], [3.85, 3.89, 17.578], [5.816, 3.861, 18.921], [5.817, 5.839, 20.335], [3.846, 5.802, 21.689], [3.854, 3.871, 23.033], [5.788, 3.882, 24.45], [5.812, 5.84, 25.836], [3.896, 5.828, 27.193], [0.007, 0.009, 28.533], [1.945, 7.757, 29.896], [1.967, 1.948, 31.23], [0.002, 1.944, 32.597], [0.024, 3.872, 28.506], [1.945, 3.881, 29.875], [1.943, 5.811, 31.246], [0.026, 5.815, 32.607], [3.872, 0.006, 28.532], [5.814, 0.027, 29.866], [5.792, 1.916, 31.249], [3.877, 1.942, 32.607], [3.856, 3.875, 28.5], [5.815, 3.851, 29.862], [5.817, 5.844, 31.259], [3.855, 5.816, 32.622]]}, "run_times": ["r²SCAN+rVV10 relaxation of a strained layer in VASP, 2 runs (32 atoms): 1,095 to 1,141 s each on 16 vCPUs (AMD EPYC, Intel Xeon).", "r²SCAN and HSE06 levels of a strained layer in VASP, 2 runs (32 atoms): 1,542 to 2,041 s each on 16 vCPUs (AMD EPYC).", "r²SCAN levels of a strained layer, without and with spin–orbit coupling, in VASP, 2 runs (32 atoms): 342 to 624 s each on 16 vCPUs (AMD EPYC, Intel Xeon).", "r²SCAN relaxation of the superlattice in VASP (96 atoms): 464 s on 60 vCPUs (AMD EPYC)."]}